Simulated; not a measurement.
{"series": "Monolayers with CH on the site of an anion", "what_changes": "the host", "about": "These values are gathered from the members' own records, and the series may have further members that aren't given here. A pair of members is compared in the methods that have both. The methods disagree on it if two put it in opposite orders, each by more than any stated margin, and it's otherwise too close to tell if one is within that margin. Signs are counted likewise. A percentage is null where the mean size is within the margin. Agreement between methods doesn't show that they're right.", "quantities": [{"quantity": "the neutral defect's formation energy, with every element from its own phase, in eV", "methods_and_checks": ["Plane-wave DFT, of single defects or pairs in free-standing monolayers, in cells of 72 to 252 sites at Γ, with no spin–orbit coupling. Each charge's lowest shape and spin was searched for, and charged cells are corrected to a lone defect. HSE06, r²SCAN+rVV10 and rev-vdW-DF2 are relaxed on their own lattices. The screened hybrid, whose exact exchange follows the sheet's screening, is a single point on HSE06's structure. X_Y is X on a site of Y, v a vacancy, ad an adatom and i an interstitial. The levels missed their lab check, by about 15% of the gap against 12 that were measured on substrates, and ordered those no better than chance. HSE06's type of doping was right in 24 of 26 cases. No formation energy was checked against a measurement."], "members": [{"member": "CH_S in MoS₂", "note": "In rev-vdW-DF2 a carrier spreads over the cell, unlike in HSE06.", "HSE06": 2.91, "r²SCAN+rVV10": 2.79, "rev-vdW-DF2": 2.71}, {"member": "CH_S in WS₂", "note": "In r²SCAN+rVV10 and rev-vdW-DF2 a carrier spreads over the cell, unlike in HSE06.", "HSE06": 2.71, "r²SCAN+rVV10": 2.56, "rev-vdW-DF2": 2.48}, {"member": "CH_Se in WSe₂", "note": "A carrier spreads over the cell, so this value depends on the cell's size. In r²SCAN+rVV10 it moves by +0.15 eV from Γ to the zone's boundary.", "HSE06": 2.27, "r²SCAN+rVV10": 2.05, "rev-vdW-DF2": 1.93}, {"member": "CH_Se in MoSe₂", "note": "In r²SCAN+rVV10 and rev-vdW-DF2 a carrier spreads over the cell, unlike in HSE06.", "HSE06": 2.58, "r²SCAN+rVV10": 2.41, "rev-vdW-DF2": 2.27}, {"member": "CH_Te in MoTe₂", "note": "In r²SCAN+rVV10 and rev-vdW-DF2 a carrier spreads over the cell, unlike in HSE06.", "HSE06": 2.09, "r²SCAN+rVV10": 1.89, "rev-vdW-DF2": 1.79}, {"member": "CH_N in h-BN", "HSE06": 2.65, "r²SCAN+rVV10": 2.82, "rev-vdW-DF2": 2.75}, {"member": "CH_Se in InSe", "HSE06": 3.79, "r²SCAN+rVV10": 3.64, "rev-vdW-DF2": 3.43}, {"member": "CH_S in HfS₂", "note": "The defect overlaps its images, so this value depends on the cell's size. In r²SCAN+rVV10 it moves by +0.13 eV from Γ to the zone's boundary. In rev-vdW-DF2 a carrier spreads over the cell, unlike in HSE06.", "HSE06": 4.14, "r²SCAN+rVV10": 3.94, "rev-vdW-DF2": 3.63}, {"member": "CH_S in ZrS₂", "note": "In rev-vdW-DF2 a carrier spreads over the cell, unlike in HSE06.", "HSE06": 4.18, "r²SCAN+rVV10": 4.02, "rev-vdW-DF2": 3.73}, {"member": "CH_Se in HfSe₂", "note": "A carrier spreads over the cell, so this value depends on the cell's size. In r²SCAN+rVV10 it moves by +0.26 eV from Γ to the zone's boundary.", "HSE06": 3.23, "r²SCAN+rVV10": 2.87, "rev-vdW-DF2": 2.49}, {"member": "CH_Se in ZrSe₂", "note": "A carrier spreads over the cell, so this value depends on the cell's size. In r²SCAN+rVV10 it moves by +0.26 eV from Γ to the zone's boundary.", "HSE06": 3.3, "r²SCAN+rVV10": 3.04, "rev-vdW-DF2": 2.64}, {"member": "CH_Se in PtSe₂", "HSE06": 3.36, "r²SCAN+rVV10": 3.1, "rev-vdW-DF2": 2.94}, {"member": "CH_S in PtS₂", "HSE06": 3.15, "r²SCAN+rVV10": 2.97, "rev-vdW-DF2": 2.87}, {"member": "CH_S in SnS₂", "HSE06": 3.56, "r²SCAN+rVV10": 3.41, "rev-vdW-DF2": 3.28}, {"member": "CH_Se in SnSe₂", "HSE06": 3.45, "r²SCAN+rVV10": 3.21, "rev-vdW-DF2": 2.98}, {"member": "CH_Se in PdSe₂", "HSE06": 3.25, "r²SCAN+rVV10": 2.93, "rev-vdW-DF2": 2.78}, {"member": "CH_Se in GaSe", "HSE06": 3.16, "r²SCAN+rVV10": 2.94, "rev-vdW-DF2": 2.78}, {"member": "CH_S in GaS", "HSE06": 3.25, "r²SCAN+rVV10": 3.15, "rev-vdW-DF2": 3.02}, {"member": "CH_Te in GaTe", "HSE06": 2.76, "r²SCAN+rVV10": 2.43, "rev-vdW-DF2": 2.33}, {"member": "CH_O in SnO", "HSE06": 5.87, "r²SCAN+rVV10": 6.15, "rev-vdW-DF2": 6.04}, {"member": "CH_S in SnS", "HSE06": 3.53, "r²SCAN+rVV10": 3.42, "rev-vdW-DF2": 3.49}, {"member": "CH_Se in SnSe", "note": "In rev-vdW-DF2 a carrier spreads over the cell, unlike in HSE06.", "HSE06": 3.48, "r²SCAN+rVV10": 3.25, "rev-vdW-DF2": 3.23}, {"member": "CH_S in GeS", "HSE06": 2.79, "r²SCAN+rVV10": 2.68, "rev-vdW-DF2": 2.78}, {"member": "CH_Se in GeSe", "note": "In rev-vdW-DF2 a carrier spreads over the cell, unlike in HSE06.", "HSE06": 2.75, "r²SCAN+rVV10": 2.51, "rev-vdW-DF2": 2.52}, {"member": "CH_S in MoSSe", "HSE06": 3.01, "r²SCAN+rVV10": 2.91, "rev-vdW-DF2": 2.84}, {"member": "CH_S in WSSe", "note": "In rev-vdW-DF2 a carrier spreads over the cell, unlike in HSE06.", "HSE06": 2.82, "r²SCAN+rVV10": 2.69, "rev-vdW-DF2": 2.61}, {"member": "CH_Te in WTe₂", "note": "A carrier spreads over the cell, so this value depends on the cell's size. In r²SCAN+rVV10 it moves by +0.14 eV from Γ to the zone's boundary.", "HSE06": 1.66, "r²SCAN+rVV10": 1.42, "rev-vdW-DF2": 1.35}, {"member": "CH_S in PdS₂", "HSE06": 2.75, "r²SCAN+rVV10": 2.49, "rev-vdW-DF2": 2.4}], "agreement": {"margin": 0.1, "all methods": {"on_each_member's_sign": {"agree": 28, "disagree": 0}, "on_each_pair's_order": {"agree": 296, "disagree": 14, "too_close_to_tell": 68}}, "r²SCAN+rVV10 against HSE06": {"on_each_member's_sign": {"agree": 28, "disagree": 0}, "on_each_pair's_order": {"agree": 318, "disagree": 3, "too_close_to_tell": 57}, "mean_difference": -0.17, "mean_absolute_difference_as_percent_of_the_mean_size": 6.4, "mean_absolute_difference_in_changes_between_members_as_percent_of_their_mean_size": 16.4}, "rev-vdW-DF2 against HSE06": {"on_each_member's_sign": {"agree": 28, "disagree": 0}, "on_each_pair's_order": {"agree": 299, "disagree": 12, "too_close_to_tell": 67}, "mean_difference": -0.299, "mean_absolute_difference_as_percent_of_the_mean_size": 10.1, "mean_absolute_difference_in_changes_between_members_as_percent_of_their_mean_size": 27.7}}}, {"quantity": "the (+1/0) level, in eV above the middle of each method's own gap", "methods_and_checks": ["Plane-wave DFT, of single defects or pairs in free-standing monolayers, in cells of 72 to 252 sites at Γ, with no spin–orbit coupling. Each charge's lowest shape and spin was searched for, and charged cells are corrected to a lone defect. HSE06, r²SCAN+rVV10 and rev-vdW-DF2 are relaxed on their own lattices. The screened hybrid, whose exact exchange follows the sheet's screening, is a single point on HSE06's structure. X_Y is X on a site of Y, v a vacancy, ad an adatom and i an interstitial. The levels missed their lab check, by about 15% of the gap against 12 that were measured on substrates, and ordered those no better than chance. HSE06's type of doping was right in 24 of 26 cases. No formation energy was checked against a measurement."], "members": [{"member": "CH_S in MoS₂", "note": "HSE06's gap is 2.22 eV. The defect overlaps its images, so this value depends on the cell's size.", "HSE06": -1.34, "screened hybrid": -1.29}, {"member": "CH_S in WS₂", "note": "No such level was found in or near the gap."}, {"member": "CH_Se in WSe₂", "note": "No such level was found in or near the gap."}, {"member": "CH_Se in MoSe₂", "note": "No such level was found in or near the gap."}, {"member": "CH_Te in MoTe₂", "note": "HSE06's gap is 1.57 eV. In r²SCAN+rVV10, rev-vdW-DF2 and r²SCAN+rVV10 with spin–orbit coupling a carrier spreads over the cell, unlike in HSE06. At the charge +1, r²SCAN+rVV10 has another shape or spin than HSE06, and rev-vdW-DF2 starts from that. At the charge +1 the carrier is lower when spread over the cell in r²SCAN+rVV10, where a higher state that holds it is counted.", "HSE06": -0.94, "screened hybrid": -0.89, "r²SCAN+rVV10": -1.17, "rev-vdW-DF2": -1.13}, {"member": "CH_N in h-BN", "note": "No such level was found in or near the gap."}, {"member": "CH_Se in InSe", "note": "HSE06's gap is 2.27 eV.", "HSE06": -0.59, "screened hybrid": -0.76, "r²SCAN+rVV10": -0.96, "rev-vdW-DF2": -0.72}, {"member": "CH_S in HfS₂", "note": "HSE06's gap is 2.18 eV. In rev-vdW-DF2 a carrier spreads over the cell, unlike in HSE06. In HSE06 the charge 0 is never the lowest (negative U).", "HSE06": 0.14, "screened hybrid": -0.06, "r²SCAN+rVV10": -0.25, "rev-vdW-DF2": -0.37}, {"member": "CH_S in ZrS₂", "note": "HSE06's gap is 2.05 eV. In rev-vdW-DF2 a carrier spreads over the cell, unlike in HSE06. In HSE06 the charge 0 is never the lowest (negative U).", "HSE06": 0.43, "screened hybrid": 0.2, "r²SCAN+rVV10": 0.09, "rev-vdW-DF2": -0.05}, {"member": "CH_Se in HfSe₂", "note": "HSE06's gap is 1.36 eV. A carrier spreads over the cell at one of the two charges, so this value depends on the cell's size. In r²SCAN+rVV10 it moves by +0.13 eV from Γ to the zone's boundary. At the charge +1 the carrier is lower when spread over the cell in r²SCAN+rVV10, where a higher state that holds it is counted.", "HSE06": -0.55, "screened hybrid": -0.73, "r²SCAN+rVV10": -0.97, "rev-vdW-DF2": -1.05}, {"member": "CH_Se in ZrSe₂", "note": "HSE06's gap is 1.21 eV. A carrier spreads over the cell at one of the two charges, so this value depends on the cell's size. In r²SCAN+rVV10 it moves by +0.13 eV from Γ to the zone's boundary. In HSE06 the charge 0 is never the lowest (negative U).", "HSE06": -0.28, "screened hybrid": -0.47, "r²SCAN+rVV10": -0.62, "rev-vdW-DF2": -0.75}, {"member": "CH_Se in PtSe₂", "note": "HSE06's gap is 1.98 eV.", "HSE06": -0.96, "screened hybrid": -0.92, "r²SCAN+rVV10": -0.93, "rev-vdW-DF2": -0.81}, {"member": "CH_S in PtS₂", "note": "HSE06's gap is 2.69 eV.", "HSE06": -1.17, "screened hybrid": -1.16, "r²SCAN+rVV10": -1.1, "rev-vdW-DF2": -0.98}, {"member": "CH_S in SnS₂", "note": "HSE06's gap is 2.52 eV. In HSE06 the charge 0 is never the lowest (negative U).", "HSE06": 0.23, "screened hybrid": 0.01, "r²SCAN+rVV10": -0.18, "rev-vdW-DF2": 0.11}, {"member": "CH_Se in SnSe₂", "note": "HSE06's gap is 1.52 eV. In HSE06 the charge 0 is never the lowest (negative U).", "HSE06": 0.41, "screened hybrid": 0.19, "r²SCAN+rVV10": -0.03, "rev-vdW-DF2": 0.15}, {"member": "CH_Se in PdSe₂", "note": "HSE06's gap is 2.21 eV.", "HSE06": -0.97, "screened hybrid": -0.94, "r²SCAN+rVV10": -1.01, "rev-vdW-DF2": -0.98}, {"member": "CH_Se in GaSe", "note": "HSE06's gap is 2.85 eV.", "HSE06": -1.04, "screened hybrid": -1.21, "r²SCAN+rVV10": -1.43, "rev-vdW-DF2": -1.12}, {"member": "CH_S in GaS", "note": "HSE06's gap is 3.24 eV.", "HSE06": -0.93, "screened hybrid": -1.1, "r²SCAN+rVV10": -1.27, "rev-vdW-DF2": -1.15}, {"member": "CH_Te in GaTe", "note": "HSE06's gap is 2.17 eV. In HSE06 and the screened hybrid the perfect sheet's own level for trapped holes is deeper than this one or within 0.2 eV of it, so in this step the defect holds them little better, if at all.", "HSE06": -1.25, "screened hybrid": -1.23, "r²SCAN+rVV10": -1.16, "rev-vdW-DF2": -0.97}, {"member": "CH_O in SnO", "note": "HSE06's gap is 3.99 eV. At the charge +1, r²SCAN+rVV10 has another shape or spin than HSE06, and rev-vdW-DF2 starts from that.", "HSE06": -0.63, "screened hybrid": -0.76, "r²SCAN+rVV10": -0.88, "rev-vdW-DF2": -0.75}, {"member": "CH_S in SnS", "note": "HSE06's gap is 2.23 eV.", "HSE06": -0.26, "screened hybrid": -0.4, "r²SCAN+rVV10": -0.53, "rev-vdW-DF2": -0.3}, {"member": "CH_Se in SnSe", "note": "HSE06's gap is 1.60 eV. In rev-vdW-DF2 a carrier spreads over the cell, unlike in HSE06.", "HSE06": -0.45, "screened hybrid": -0.55, "r²SCAN+rVV10": -0.65, "rev-vdW-DF2": -0.63}, {"member": "CH_S in GeS", "note": "HSE06's gap is 2.46 eV.", "HSE06": -1.02, "screened hybrid": -1.15, "r²SCAN+rVV10": -1.12, "rev-vdW-DF2": -0.89}, {"member": "CH_Se in GeSe", "note": "HSE06's gap is 1.91 eV. The defect overlaps its images, so this value depends on the cell's size. In r²SCAN+rVV10 it moves by -0.18 eV from Γ to the zone's boundary. At the charge +1, r²SCAN+rVV10 has another shape or spin than HSE06, and rev-vdW-DF2 starts from that.", "HSE06": -0.87, "screened hybrid": -1.03, "r²SCAN+rVV10": -0.92}, {"member": "CH_S in MoSSe", "note": "HSE06's gap is 2.10 eV.", "HSE06": -1.28, "screened hybrid": -1.24, "rev-vdW-DF2": -1.07}, {"member": "CH_S in WSSe", "note": "HSE06's gap is 2.24 eV.", "HSE06": -1.36, "screened hybrid": -1.31}, {"member": "CH_Te in WTe₂", "note": "No such level was found in or near the gap."}, {"member": "CH_S in PdS₂", "note": "HSE06's gap is 2.19 eV.", "HSE06": -0.98, "screened hybrid": -0.94, "r²SCAN+rVV10": -1.01, "rev-vdW-DF2": -1.0}], "agreement": {"margin": 0.1, "all methods": {"on_each_member's_sign": {"agree": 19, "disagree": 2, "too_close_to_tell": 2}, "on_each_pair's_order": {"agree": 167, "disagree": 14, "too_close_to_tell": 72}}, "screened hybrid against HSE06": {"on_each_member's_sign": {"agree": 21, "disagree": 0, "too_close_to_tell": 2}, "on_each_pair's_order": {"agree": 203, "disagree": 0, "too_close_to_tell": 50}, "mean_difference": -0.0904, "mean_absolute_difference_as_percent_of_the_mean_size": 15.2, "mean_absolute_difference_in_changes_between_members_as_percent_of_their_mean_size": 19.5}, "r²SCAN+rVV10 against HSE06": {"on_each_member's_sign": {"agree": 16, "disagree": 2, "too_close_to_tell": 2}, "on_each_pair's_order": {"agree": 136, "disagree": 4, "too_close_to_tell": 50}, "mean_difference": -0.221, "mean_absolute_difference_as_percent_of_the_mean_size": 34.0, "mean_absolute_difference_in_changes_between_members_as_percent_of_their_mean_size": 34.4}, "rev-vdW-DF2 against HSE06": {"on_each_member's_sign": {"agree": 18, "disagree": 1, "too_close_to_tell": 1}, "on_each_pair's_order": {"agree": 122, "disagree": 10, "too_close_to_tell": 58}, "mean_difference": -0.119, "mean_absolute_difference_as_percent_of_the_mean_size": 29.6, "mean_absolute_difference_in_changes_between_members_as_percent_of_their_mean_size": 45.0}}}, {"quantity": "the (0/-1) level, in eV above the middle of each method's own gap", "methods_and_checks": ["Plane-wave DFT, of single defects or pairs in free-standing monolayers, in cells of 72 to 252 sites at Γ, with no spin–orbit coupling. Each charge's lowest shape and spin was searched for, and charged cells are corrected to a lone defect. HSE06, r²SCAN+rVV10 and rev-vdW-DF2 are relaxed on their own lattices. The screened hybrid, whose exact exchange follows the sheet's screening, is a single point on HSE06's structure. X_Y is X on a site of Y, v a vacancy, ad an adatom and i an interstitial. The levels missed their lab check, by about 15% of the gap against 12 that were measured on substrates, and ordered those no better than chance. HSE06's type of doping was right in 24 of 26 cases. No formation energy was checked against a measurement."], "members": [{"member": "CH_S in MoS₂", "note": "HSE06's gap is 2.22 eV. In rev-vdW-DF2 a carrier spreads over the cell, unlike in HSE06.", "HSE06": -0.53, "screened hybrid": -0.48, "r²SCAN+rVV10": -0.42, "rev-vdW-DF2": -0.4}, {"member": "CH_S in WS₂", "note": "HSE06's gap is 2.36 eV. In r²SCAN+rVV10, rev-vdW-DF2 and r²SCAN+rVV10 with spin–orbit coupling a carrier spreads over the cell, unlike in HSE06.", "HSE06": -0.6, "screened hybrid": -0.56, "r²SCAN+rVV10": -0.48, "rev-vdW-DF2": -0.44}, {"member": "CH_Se in WSe₂", "note": "HSE06's gap is 2.08 eV. A carrier spreads over the cell, so this is a shallow, band-like level whose depth is mostly set by the cell's size, above all in the screened hybrid. In r²SCAN+rVV10 it moves by -0.16 eV from Γ to the zone's boundary.", "HSE06": -0.55, "screened hybrid": -0.5, "r²SCAN+rVV10": -0.42, "rev-vdW-DF2": -0.38}, {"member": "CH_Se in MoSe₂", "note": "HSE06's gap is 1.98 eV. In r²SCAN+rVV10, rev-vdW-DF2 and r²SCAN+rVV10 with spin–orbit coupling a carrier spreads over the cell, unlike in HSE06.", "HSE06": -0.5, "screened hybrid": -0.45, "r²SCAN+rVV10": -0.38, "rev-vdW-DF2": -0.35}, {"member": "CH_Te in MoTe₂", "note": "HSE06's gap is 1.57 eV. In r²SCAN+rVV10, rev-vdW-DF2 and r²SCAN+rVV10 with spin–orbit coupling a carrier spreads over the cell, unlike in HSE06.", "HSE06": -0.37, "screened hybrid": -0.3, "r²SCAN+rVV10": -0.26, "rev-vdW-DF2": -0.24}, {"member": "CH_N in h-BN", "note": "No such level was found in or near the gap."}, {"member": "CH_Se in InSe", "note": "HSE06's gap is 2.27 eV.", "HSE06": -0.38, "screened hybrid": -0.38, "r²SCAN+rVV10": -0.44, "rev-vdW-DF2": -0.22}, {"member": "CH_S in HfS₂", "note": "HSE06's gap is 2.18 eV. The defect overlaps its images, so this value depends on the cell's size. In r²SCAN+rVV10 it moves by -0.12 eV from Γ to the zone's boundary. In rev-vdW-DF2 a carrier spreads over the cell, unlike in HSE06. In HSE06 the charge 0 is never the lowest (negative U).", "HSE06": -0.59, "screened hybrid": -0.59, "r²SCAN+rVV10": -0.53, "rev-vdW-DF2": -0.36}, {"member": "CH_S in ZrS₂", "note": "HSE06's gap is 2.05 eV. In rev-vdW-DF2 a carrier spreads over the cell, unlike in HSE06. In HSE06 the charge 0 is never the lowest (negative U).", "HSE06": -0.55, "screened hybrid": -0.54, "r²SCAN+rVV10": -0.49, "rev-vdW-DF2": -0.35}, {"member": "CH_Se in HfSe₂", "note": "HSE06's gap is 1.36 eV. A carrier spreads over the cell, so this is a shallow, band-like level whose depth is mostly set by the cell's size, above all in the screened hybrid. In r²SCAN+rVV10 it moves by -0.22 eV from Γ to the zone's boundary.", "HSE06": -0.47, "screened hybrid": -0.49, "r²SCAN+rVV10": -0.3, "rev-vdW-DF2": -0.11}, {"member": "CH_Se in ZrSe₂", "note": "HSE06's gap is 1.21 eV. A carrier spreads over the cell, so this is a shallow, band-like level whose depth is mostly set by the cell's size, above all in the screened hybrid. In r²SCAN+rVV10 it moves by -0.22 eV from Γ to the zone's boundary. In HSE06 the charge 0 is never the lowest (negative U).", "HSE06": -0.42, "screened hybrid": -0.42, "r²SCAN+rVV10": -0.27, "rev-vdW-DF2": -0.08}, {"member": "CH_Se in PtSe₂", "note": "HSE06's gap is 1.98 eV.", "HSE06": -0.24, "screened hybrid": -0.14, "r²SCAN+rVV10": -0.1, "rev-vdW-DF2": -0.03}, {"member": "CH_S in PtS₂", "note": "HSE06's gap is 2.69 eV.", "HSE06": -0.27, "screened hybrid": -0.19, "r²SCAN+rVV10": -0.12, "rev-vdW-DF2": -0.07}, {"member": "CH_S in SnS₂", "note": "HSE06's gap is 2.52 eV. In HSE06 the charge 0 is never the lowest (negative U).", "HSE06": -0.29, "screened hybrid": -0.26, "r²SCAN+rVV10": -0.21, "rev-vdW-DF2": -0.15}, {"member": "CH_Se in SnSe₂", "note": "HSE06's gap is 1.52 eV. In HSE06 the charge 0 is never the lowest (negative U).", "HSE06": -0.27, "screened hybrid": -0.25, "r²SCAN+rVV10": -0.15, "rev-vdW-DF2": -0.01}, {"member": "CH_Se in PdSe₂", "note": "HSE06's gap is 2.21 eV.", "HSE06": -0.24, "screened hybrid": -0.21, "r²SCAN+rVV10": -0.16, "rev-vdW-DF2": -0.11}, {"member": "CH_Se in GaSe", "note": "HSE06's gap is 2.85 eV.", "HSE06": -0.71, "screened hybrid": -0.71, "r²SCAN+rVV10": -0.74, "rev-vdW-DF2": -0.42}, {"member": "CH_S in GaS", "note": "HSE06's gap is 3.24 eV.", "HSE06": -0.69, "screened hybrid": -0.68, "r²SCAN+rVV10": -0.72, "rev-vdW-DF2": -0.61}, {"member": "CH_Te in GaTe", "note": "HSE06's gap is 2.17 eV.", "HSE06": -0.6, "screened hybrid": -0.57, "r²SCAN+rVV10": -0.5, "rev-vdW-DF2": -0.33}, {"member": "CH_O in SnO", "note": "HSE06's gap is 3.99 eV.", "HSE06": -0.22, "screened hybrid": -0.14, "r²SCAN+rVV10": -0.18, "rev-vdW-DF2": -0.2}, {"member": "CH_S in SnS", "note": "HSE06's gap is 2.23 eV.", "HSE06": -0.18, "screened hybrid": -0.2, "r²SCAN+rVV10": -0.23, "rev-vdW-DF2": -0.19}, {"member": "CH_Se in SnSe", "note": "HSE06's gap is 1.60 eV. In rev-vdW-DF2 a carrier spreads over the cell, unlike in HSE06.", "HSE06": -0.35, "screened hybrid": -0.36, "r²SCAN+rVV10": -0.3, "rev-vdW-DF2": -0.25}, {"member": "CH_S in GeS", "note": "HSE06's gap is 2.46 eV.", "HSE06": -0.15, "screened hybrid": -0.16, "r²SCAN+rVV10": -0.15, "rev-vdW-DF2": -0.08}, {"member": "CH_Se in GeSe", "note": "HSE06's gap is 1.91 eV. In rev-vdW-DF2 a carrier spreads over the cell, unlike in HSE06.", "HSE06": -0.33, "screened hybrid": -0.33, "r²SCAN+rVV10": -0.24, "rev-vdW-DF2": -0.24}, {"member": "CH_S in MoSSe", "note": "HSE06's gap is 2.10 eV.", "HSE06": -0.46, "screened hybrid": -0.41, "r²SCAN+rVV10": -0.37, "rev-vdW-DF2": -0.35}, {"member": "CH_S in WSSe", "note": "HSE06's gap is 2.24 eV. In rev-vdW-DF2 and r²SCAN+rVV10 with spin–orbit coupling a carrier spreads over the cell, unlike in HSE06.", "HSE06": -0.54, "screened hybrid": -0.5, "r²SCAN+rVV10": -0.43, "rev-vdW-DF2": -0.41}, {"member": "CH_Te in WTe₂", "note": "HSE06's gap is 1.53 eV. A carrier spreads over the cell, so this is a shallow, band-like level whose depth is mostly set by the cell's size, above all in the screened hybrid. In r²SCAN+rVV10 it moves by -0.14 eV from Γ to the zone's boundary.", "HSE06": -0.38, "screened hybrid": -0.32, "r²SCAN+rVV10": -0.25, "rev-vdW-DF2": -0.22}, {"member": "CH_S in PdS₂", "note": "HSE06's gap is 2.19 eV.", "HSE06": -0.12, "screened hybrid": -0.06, "r²SCAN+rVV10": -0.04, "rev-vdW-DF2": -0.02}], "agreement": {"margin": 0.1, "all methods": {"on_each_member's_sign": {"agree": 21, "disagree": 0, "too_close_to_tell": 6}, "on_each_pair's_order": {"agree": 168, "disagree": 9, "too_close_to_tell": 174}}, "screened hybrid against HSE06": {"on_each_member's_sign": {"agree": 26, "disagree": 0, "too_close_to_tell": 1}, "on_each_pair's_order": {"agree": 225, "disagree": 0, "too_close_to_tell": 126}, "mean_difference": 0.0296, "mean_absolute_difference_as_percent_of_the_mean_size": 8.4, "mean_absolute_difference_in_changes_between_members_as_percent_of_their_mean_size": 19.7}, "r²SCAN+rVV10 against HSE06": {"on_each_member's_sign": {"agree": 25, "disagree": 0, "too_close_to_tell": 2}, "on_each_pair's_order": {"agree": 209, "disagree": 0, "too_close_to_tell": 142}, "mean_difference": 0.0785, "mean_absolute_difference_as_percent_of_the_mean_size": 22.4, "mean_absolute_difference_in_changes_between_members_as_percent_of_their_mean_size": 36.2}, "rev-vdW-DF2 against HSE06": {"on_each_member's_sign": {"agree": 21, "disagree": 0, "too_close_to_tell": 6}, "on_each_pair's_order": {"agree": 188, "disagree": 4, "too_close_to_tell": 159}, "mean_difference": 0.162, "mean_absolute_difference_as_percent_of_the_mean_size": 40.0, "mean_absolute_difference_in_changes_between_members_as_percent_of_their_mean_size": 51.2}}}]}